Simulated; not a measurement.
{"formula": "CaYIrGe2", "space_group": "C2/m", "property": "band gap", "method": {"name": "HSE06, without phonons or spin–orbit coupling", "program": "dft", "known_error": "In our tests HSE06 closed several narrow gaps, of up to 0.3 eV, and an optical one of 0.75 eV. A zero can also be false where the real crystal has a lower symmetry."}, "values": {"band_gap_eV": 0.0, "band_gap_with_spin_orbit_eV": null}, "structure": {"cell": {"a": 10.611, "b": 4.318, "c": 10.388, "beta": 117.37}, "sites": [["Ca", "4i", 0.1882, 0, 0.1089], ["Y", "4i", 0.0077, 0, 0.329], ["Ir", "4i", 0.2697, 0, 0.6526], ["Ge", "4i", 0.3471, 0, 0.4427], ["Ge", "4i", 0.4904, 0, 0.1225]], "relaxed_in": "r²SCAN", "starting_structure": "a calculated one from the Open Quantum Materials Database"}, "ground_state": {"method": "r²SCAN", "program": "dft", "energy_above_hull_meV_per_atom": 18, "band_gap_eV": 0.0, "band_gap_with_spin_orbit_eV": 0.0, "magnetic_order": "none"}, "notes_on_the_results": {"notes": ["HSE06 with spin–orbit coupling wasn't run, since so plain a metal would have no gap with it either."]}, "run_times": {"this_property": ["HSE06 single point with band energies (10 atoms, 100 k-points, bands at 11 k-points): 37 s on 16 vCPUs (AMD EPYC)."]}}